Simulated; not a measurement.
{"formula": "Sr3LaMn2W2O12", "space_group": "P1", "property": "lattice thermal conductivity", "of": {"temperature_K": 300}, "method": {"name": "the phonons' Boltzmann equation with three-phonon, four-phonon and isotope scattering but none by spins, and wave-like tunnelling between branches, on forces from r²SCAN+U", "program": "The DFT code, phono3py 4.13 and FourPhonon 1.3, with our own scripts for the force constants", "known_error": "In our test of r²SCAN near 300 K on 44 crystals that are bonded in three dimensions, it lay typically 13% above single crystals' measured values and 50% above polycrystals', and one in ten was off by a factor of 2. None of those was a metal or a magnet, or held hydrogen."}, "notes": ["The crystal is taken as perfectly ordered, and any mixing of its elements on one kind of site, as in a solid solution, would usually lower the conductivity, and greatly if their masses differ widely.", "The conductivity is a mean over directions, for the perfect lattice as it is at 0 K, whether or not that survives to this temperature.", "The force constants were fitted to the forces in 142 randomly displaced supercells, with Born charges found by perturbation theory with PBEsol+U, on the crystal as relaxed in that, with a U of 3.9 eV on Mn and 6.2 eV on W.", "The forces are those of the antiferromagnetic state that was calculated, at 0 K. Heat that the spins carry is left out, and so is their scattering of phonons. That scattering would lower the lattice's part, above all where the spins are disordered. In our test at 300 K, MnF₂, MnO and MnTe, and NiO and Fe₂O₃ with a U, came out at 0.7 to 1.4 times their measured conductivities, but Cr₂O₃ at 3.4 times.", "The strongest bonds set the cubic forces' share, which says little of a loosely held atom.", "The carriers' medians are weighted by the heat that each mode carries, and that of the free path needn't be the product of the other two. These medians follow whichever modes still carry the heat, so more scattering can raise them.", "Branches are counted from the lowest at each wavevector.", "The phonons' mesh has 405 wavevectors, and a listed mode's share of the heat is that of all its equivalent wavevectors together. The modes nearest Γ also stand for the longer waves that the mesh misses, so their shares, and those of the lowest frequencies, depend on the mesh.", "Tunnelling between branches is in the conductivity, and is left out of the shares of the heat and of the medians.", "An element's sites are numbered in the order in which the structure lists them.", "The heat capacity and the diffusivity too are the vibrations' alone.", "Wavevectors q are in the reciprocal axes of the conventional cell.", "The values leave out spin–orbit coupling.", "The remaining notes are on the crystal's structure and ground state.", "The gap in r²SCAN+U may be too narrow, but a U on Mo or W can also open a gap in a crystal that is really a metal.", "The magnetic orders were compared without spin–orbit coupling, which is strong on W, and can change which is lowest.", "r²SCAN+U can choose the wrong magnetic order, or give one to a crystal that really has none."], "caution": "Some of these results are doubtful; see the notes after them.", "values": {"conductivity_W_per_m_K": 2.7, "conductivity_by_axis_W_per_m_K": {"a": 2.7, "b": 2.3, "c": 2.9}, "isotopically_pure_conductivity_W_per_m_K": 2.7, "conductivity_in_100_nm_grains_W_per_m_K": 2.0, "conductivity_by_axis_within_one_100_nm_grain_W_per_m_K": {"a": 2.0, "b": 1.8, "c": 2.2}, "frequency_below_which_heat_is_carried_in_100_nm_grains_cm-1": {"50%": 59, "90%": 163}, "percent_of_heat_by_the_lowest_three_branches_in_100_nm_grains": 72, "lattice_thermal_diffusivity_mm2_per_s": 1.0, "isochoric_heat_capacity_MJ_per_m3_K": 2.59, "heat_carriers": {"median_free_path_nm": 37, "median_speed_km_per_s": 2.8, "median_lifetime_ps": 11, "percent_of_heat_capacity_that_carries_half_the_heat": 0.33}, "frequency_below_which_heat_is_carried_cm-1": {"50%": 50, "90%": 140}, "percent_of_heat_by_frequency_cm-1": {"0 to 25": 9, "25 to 50": 39, "50 to 75": 31, "75 to 100": 6, "100 to 125": 3, "125 to 150": 4, "150 to 175": 2, "175 to 200": 1, "200 to 225": 1, "over 225": 5}, "percent_of_heat_by_branch": {"1": 21, "2": 28, "3": 31, "4": 1, "5": 2, "6": 1, "7 to 60": 16}, "modes_that_carry_the_most_heat": [{"branch": 3, "at": "q = (1/9, 0, 0)", "equivalent_wavevectors": 2, "frequency_cm-1": 37, "speed_km_per_s": 5.6, "lifetime_ps": 32, "percent_of_heat": 5.7}, {"branch": 3, "at": "q = (0, 1/9, 0)", "equivalent_wavevectors": 2, "frequency_cm-1": 33, "speed_km_per_s": 4.9, "lifetime_ps": 24, "percent_of_heat": 3.2}, {"branch": 3, "at": "q = (0, 0, 1/5)", "equivalent_wavevectors": 2, "frequency_cm-1": 47, "speed_km_per_s": 5.5, "lifetime_ps": 13, "percent_of_heat": 3.2}, {"branch": 2, "at": "q = (0, 0, 1/5)", "equivalent_wavevectors": 2, "frequency_cm-1": 28, "speed_km_per_s": 3.2, "lifetime_ps": 31, "percent_of_heat": 2.5}, {"branch": 2, "at": "q = (0, 1/9, 0)", "equivalent_wavevectors": 2, "frequency_cm-1": 21, "speed_km_per_s": 3.3, "lifetime_ps": 39, "percent_of_heat": 2.5}, {"branch": 2, "at": "q = (1/9, 0, 0)", "equivalent_wavevectors": 2, "frequency_cm-1": 21, "speed_km_per_s": 3.1, "lifetime_ps": 42, "percent_of_heat": 2.4}, {"branch": 1, "at": "q = (0, 0, 1/5)", "equivalent_wavevectors": 2, "frequency_cm-1": 26, "speed_km_per_s": 3.1, "lifetime_ps": 31, "percent_of_heat": 2.3}, {"branch": 3, "at": "q = (1/9, 0, 1/5)", "equivalent_wavevectors": 2, "frequency_cm-1": 62, "speed_km_per_s": 5.4, "lifetime_ps": 13, "percent_of_heat": 2.3}], "heat_capacity_weighted_anharmonic_linewidth_percent_of_frequency": 3.4, "cubic_forces_at_classical_thermal_displacements_percent_of_harmonic": 17, "four_phonon_percent_of_heat_carrying_phonons_scattering": 7, "tunnelling_percent_of_conductivity": 17}, "structure": {"cell": {"a": 5.673, "b": 5.705, "c": 8.063, "alpha": 90.16, "beta": 89.86, "gamma": 90.68}, "sites": [["Sr", "1a", 0, 0, 0], ["Sr", "1a", 0.0194, 0.0764, 0.4974], ["Sr", "1a", 0.5084, 0.5668, 0.4946], ["La", "1a", 0.5083, 0.5009, 0.006], ["Mn", "1a", 0.0082, 0.5382, 0.7461], ["Mn", "1a", 0.5085, 0.0341, 0.2504], ["W", "1a", 0.0109, 0.5376, 0.2497], ["W", "1a", 0.5071, 0.0374, 0.7474], ["O", "1a", 0.0924, 0.5533, 0.0033], ["O", "1a", 0.2006, 0.8121, 0.2829], ["O", "1a", 0.2348, 0.8446, 0.7152], ["O", "1a", 0.2915, 0.3341, 0.2784], ["O", "1a", 0.3196, 0.3123, 0.7162], ["O", "1a", 0.4392, 0.0584, 0.9839], ["O", "1a", 0.5809, 0.0219, 0.5167], ["O", "1a", 0.6951, 0.7625, 0.7918], ["O", "1a", 0.7208, 0.7372, 0.2055], ["O", "1a", 0.7765, 0.2385, 0.7888], ["O", "1a", 0.8055, 0.2738, 0.204], ["O", "1a", 0.9426, 0.5202, 0.4909]], "relaxed_in": "r²SCAN+U (U = 1.7 eV on Mn and 3 eV on W)", "starting_structure": "a calculated one from the Materials Project"}, "ground_state": {"method": "r²SCAN+U", "program": "dft", "energy_above_hull_meV_per_atom": 12, "magnetic_order": "antiferromagnetic"}, "notes_on_the_results": {"notes": ["Those differ slightly, which adds to the error of any difference between the runs, and can by itself fail a check.", "The conductivity would be 6% higher without four-phonon scattering, and unchanged in the relaxation-time approximation.", "Our own correction for the longest sound waves, which phono3py's mesh samples poorly, gives 16% of the conductivity.", "The grains' walls are taken to scatter every phonon. The conductivity in grains includes 0.46 W/(m K) of tunnelling, which was calculated again with the walls' scattering added to the modes' widths. The values by axis within one grain include tunnelling.", "Tunnelling isn't calculated again for the mean values without four-phonon scattering and with one isotope of each element, but is held at 0.46 W/(m K).", "By the fitted force constants, the lowest optical mode at Γ is 80 cm⁻¹, with 41% of its kinetic energy on W (24% on W2 and 17% on W1), 28% on Sr (12% on Sr2), 16% on La and 14% on O; and the lowest mode of the waves that double the cell, at q = (1/2, 1/2, 0), is 56 cm⁻¹, with 36% of its kinetic energy on La, 29% on Sr (22% on Sr3), 20% on W (10% on W2 and 10% on W1) and 12% on O. A mode can be low because its atoms are heavy, so these shares needn't show which atom is held most loosely.", "A separate calculation of its harmonic spectrum, by frozen waves, found no imaginary mode at its own wavevectors.", "The remaining notes are on the crystal's structure and ground state.", "The lowest calculated mixture of competing phases rests on the fitted energy of W, with which that metal's compounds are usually off by 0.1 eV for each of its atoms, and seldom by over 0.3. Alloys and other metal-rich compounds of W are left out in r²SCAN+U, and one of them might lower the mixture."]}, "run_times": {"this_property": ["Drawing of randomly displaced supercells: 9 s on 4 vCPUs (AMD EPYC).", "r²SCAN+U single point, 145 runs (spin-polarised): from 64 s (120 atoms, 4 k-points) to 23 min (200 atoms, 4 k-points) on 16 vCPUs, summing to 11 h.", "r²SCAN+U single point (160 atoms, 2 k-points, spin-polarised): 13 min on 16 vCPUs (Intel Xeon).", "PBEsol+U single point, 3 runs (40 atoms, spin-polarised): from 22 s (16 k-points) to 67 s (90 k-points) on 16 vCPUs (AMD EPYC), summing to 1.9 min.", "PBEsol+U search for the lowest filling of the orbitals (40 atoms, 8 k-points, spin-polarised, light settings): 1.9 min on 16 vCPUs (AMD EPYC).", "PBEsol+U relaxation (40 atoms, 16 k-points, spin-polarised, 8 steps): 42 s on 16 vCPUs (AMD EPYC).", "PBEsol+U single point with band energies, 2 runs (40 atoms, 90 k-points, spin-polarised): 3.0 min (bands at 79 k-points) and 3.8 min (bands at 36 k-points) on 16 vCPUs.", "PBEsol+U DFPT permittivity and Born charges with their ground state (40 atoms, 36 k-points, further k-points of its own for the field's response, spin-polarised): 7.0 min on 16 vCPUs (AMD EPYC).", "phono3py and FourPhonon, phonon Boltzmann transport with three-phonon scattering and randomly sampled four-phonon processes, after a fit of force constants to given forces (20 atoms, 405 three-phonon q-points): 57 min on 16 vCPUs (Intel Xeon).", "Together these used 202 vCPU-hours."]}}